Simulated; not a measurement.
{"formula": "Ni2SiO4", "space_group": "Fd-3m", "property": "the elastic constants, and the bulk, shear and Young's moduli", "method": {"name": "small strains, starting from the crystal as relaxed in PBE", "program": "our DFT code", "run_in": "PBE", "as_run": ["Our DFT code strained the relaxed crystal, in PBE."], "in_general": "The cell is strained slightly along each independent direction, its atoms are relaxed, and the elastic constants are read from the stresses, in the ground state's own method and magnetic order. The moduli are Hill's means for a dense polycrystal at 0 K. They say how a perfect crystal gives at first, and nothing of when it yields or breaks. Our DFT code, VASP or ABINIT gives the forces and stresses, and our own scripts fit the constants to them. Outside our DFT code they also relax the atoms, and they correct VASP's stress for its cutoff."}, "notes": ["Our DFT code strained the relaxed crystal, in PBE."], "structure": {"origin_choice": 2, "cell": {"a": 8.121}, "sites": [["Ni", "16c", 0, 0, 0], ["Si", "8b", 0.375, 0.375, 0.375], ["O", "32e", 0.2561, 0.2561, 0.2561]], "relaxed_in": "PBE", "starting_structure": "a measured one from the Crystallography Open Database"}, "values": {"bulk_modulus_in_GPa": 198, "shear_modulus_in_GPa": 87, "Young's_modulus_in_GPa": 228}, "notes_on_the_results": {"notes": ["Elastic constants in GPa (atoms relaxed under strains of about 1%, averaged over magnetic domains): C₁₁ = 320, C₁₂ = 137, C₄₄ = 84.3.", "A polycrystal, by Hill's mean: bulk modulus 198 GPa, shear modulus 87.2 GPa, Young's modulus 228 GPa, Poisson's ratio 0.31."]}, "run_times": {"this_calculation": ["Our DFT code, PBE relaxation in a fixed cell for the elastic constants, 5 runs (28 atoms, 64 k-points, spin-polarised): from 9 s (3 steps) to 34 s (5 steps) on 16 vCPUs, summing to 2.2 min."]}}